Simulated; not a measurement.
{"material": "amorphous Ti₄₂Te₅₈ oxide", "nominal_atomic_percent": {"O": 66.67, "Te": 19.33, "Ti": 14.0}, "how_its_cells_were_made": "The learned potential PET-MAD-S 1.6 cooled 6 melts of about 100 atoms (starting temperature 2900 to 3200 K) at 64 to 71 K/ps, with its pressure corrected to DFT's, to 45% of their starting temperature, and then to 300 K in a few ps. VASP, in r²SCAN+rVV10 without spin, then relaxed each glass's atoms and volume at 0 K. Springs kept the hot anions from pairing. So fast a quench leaves more disorder than a real glass has, and the composition may really crystallise or unmix.", "cell": "Number 4 of 6. One cell's values scatter about the glass's.", "atoms_in_the_cell": {"O": 66, "Te": 19, "Ti": 14}, "structure": {"method": "A learned potential's quench, last relaxed in r²SCAN+rVV10 by our DFT code.", "cubic_cell_side_angstrom": 11.184, "positions_angstrom": {"O": [[5.34, 6.02, 9.99], [6.64, 6.83, 2.56], [6.77, 1.98, 10.8], [0.59, 9.43, 1.75], [9.95, 0.42, 3.26], [9.85, 3.81, 7.3], [6.2, 3.36, 2.94], [10.9, 4.08, 4.31], [7.42, 6.38, 8.09], [10.42, 0.67, 0.65], [0.09, 7.71, 8.71], [5.96, 10.77, 9.84], [8.93, 9.35, 4.51], [8.62, 10.94, 6.54], [4.72, 6.72, 7.17], [4.52, 11.02, 3.38], [4.06, 9.09, 1.51], [1.42, 11.11, 3.88], [0.11, 4.57, 9.61], [8.61, 2.87, 1.26], [0.69, 2.1, 2.8], [6.81, 8.68, 11.18], [1.6, 3.28, 7.88], [3.74, 11.05, 5.92], [6.16, 1.24, 6.65], [2.13, 9.23, 7.55], [2.03, 0.51, 1.23], [7.79, 0.51, 1.6], [8.91, 8.32, 9.54], [3.18, 7.99, 5.14], [3.57, 4.08, 3.24], [3.55, 0.18, 8.59], [10.49, 1.56, 5.73], [7.24, 7.52, 5.32], [7.48, 3.03, 8.3], [8.74, 11.0, 10.04], [0.3, 9.97, 10.3], [4.06, 1.29, 10.92], [0.12, 6.37, 1.53], [6.5, 3.87, 5.75], [1.89, 2.34, 5.35], [9.37, 8.31, 6.75], [8.66, 6.53, 0.78], [9.77, 2.17, 9.85], [2.97, 5.08, 0.76], [10.86, 0.18, 8.0], [6.1, 9.9, 5.48], [3.62, 8.09, 9.35], [1.99, 6.45, 7.15], [7.09, 0.71, 3.95], [4.96, 5.88, 4.59], [3.84, 3.46, 8.84], [6.68, 9.44, 2.65], [1.83, 5.63, 4.75], [8.73, 2.85, 3.91], [0.46, 8.21, 4.36], [4.6, 2.14, 4.76], [2.65, 6.96, 2.63], [8.99, 9.21, 1.79], [7.03, 9.23, 7.96], [1.7, 7.81, 10.83], [2.61, 5.79, 9.52], [1.31, 1.18, 9.93], [9.32, 6.79, 3.41], [3.74, 4.3, 6.18], [10.43, 6.25, 5.9]], "Te": [[2.15, 5.07, 2.47], [2.02, 3.91, 9.73], [3.76, 6.85, 10.84], [0.47, 4.81, 5.88], [5.8, 7.54, 4.1], [3.25, 2.68, 7.03], [5.26, 10.44, 1.74], [2.6, 11.18, 10.63], [3.91, 9.91, 7.4], [9.48, 3.92, 9.1], [2.21, 8.58, 3.6], [0.01, 8.38, 0.23], [5.79, 5.5, 8.18], [9.48, 7.11, 8.25], [9.7, 5.56, 2.02], [7.6, 2.5, 6.5], [5.49, 1.38, 9.55], [10.46, 10.93, 6.25], [2.44, 1.53, 3.71]], "Ti": [[10.72, 0.38, 9.82], [8.49, 1.45, 0.16], [5.13, 3.85, 4.35], [7.62, 8.01, 1.41], [7.55, 2.21, 2.72], [3.35, 6.24, 5.93], [7.59, 9.28, 6.26], [10.43, 2.25, 4.05], [5.49, 0.41, 5.0], [0.34, 0.16, 2.0], [1.9, 7.63, 8.57], [7.52, 9.65, 9.69], [8.43, 10.45, 3.03], [9.96, 7.74, 4.83]]}}, "density": {"method": "The volume that VASP's r²SCAN+rVV10 gave after the learned potential's quench.", "known_error": "It was 4% from the measured density (root mean square) in 45 oxide glasses and dense films.", "g_per_cm3": 4.93}, "thermal_conductivity": {"method": "Calculated by the harmonic theory of Allen and Feldman, in r²SCAN+rVV10 without spin, by our plane-wave PAW DFT code. That relaxed the cell's atoms again at its volume, to 0.003 eV/Å, and found its force constants by perturbation theory, at 500 eV and Γ. They were interpolated to 4×4×4 wavevectors, with the long-ranged forces of the Born charges. A mode's diffusivity sums its couplings to the others by the heat flux, and we gave that sum's delta function a Gaussian's standard deviation of 1.1 meV, which is four spacings of the lower half of the modes. The modes have Bose–Einstein statistics, and the structure is frozen at every temperature. Anharmonicity, the long free paths of sound waves, any electrons' heat and a film's interfaces are left out.", "known_error": "It usually reads low, and it failed its check on films. For about 55 bulk oxide glasses at room temperature, it gave a median 0.8 of the measured value, and 0.65 to 1.1 for eight in ten. About a quarter of those were measured as diffusivities, which we multiplied by our own heat capacities. For 19 oxide and nitride films the median was 0.8 too, but that range was 0.5 to 1.6, and it predicted the changes between one laboratory's films no better than assuming none. In–Zn and In–Ga–Zn oxides read 0.45 to 0.75, and no oxide of Hf or Zr could be checked. Other temperatures are nearly unchecked, and the cold values can be much lower still, as Si₃N₄'s was at 100 K.", "at_300_k_w_per_m_k": 0.678, "along_x_y_and_z_at_300_k_w_per_m_k": [0.707, 0.579, 0.747], "by_temperature_w_per_m_k": {"100 K": 0.348, "150 K": 0.474, "200 K": 0.564, "250 K": 0.63, "300 K": 0.678, "400 K": 0.739, "500 K": 0.774, "600 K": 0.795}}, "dielectric_response": {"method": "Perturbation theory in r²SCAN+rVV10 by our DFT code, on a shifted 2×2×2 mesh, with the ions' part from the harmonic modes at Γ. One soft mode can dominate that part in a cell.", "known_error": "These weren't themselves checked against measurements. In 356 oxide cells both constants were a median 2% above those of a method in VASP, whose static constant erred by about 25% against measured oxides. That one was 1.6 to 1.8 times too high for five of nine films with much La or Zr, and only 0.4 to 0.6 of the four highest measured constants, those of Nb₂O₅, SrTa₂O₆, LaLuO₃ and a bismuth borate.", "electronic_dielectric_constant": 5.01, "static_dielectric_constant": 23.9, "mean_born_charges_e": {"O": -2.46, "Te": 4.58, "Ti": 5.4}}, "run_times": ["r²SCAN+rVV10 relaxation, perturbation theory with a field and Allen–Feldman sums in our DFT code (99 atoms): 552 s on 16 vCPUs (AMD EPYC)."]}